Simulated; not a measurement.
{"formula": "Hf6RuIr5", "space_group": "P2/m", "property": "optical response and colour of a metal", "method": {"name": "r²SCAN", "program": "dft", "known_error": "In our tests on 21 metals, its reflectance near 633 nm missed the measured one by 4 percentage points in the median, but by 19 to 28 in copper, TiN and AuAl₂, and in an earlier test by 38 in VN."}, "notes": ["The spectrum is that of independent particles, without local fields or spin–orbit coupling. The free electrons' damping isn't calculated, but taken as 0.1 eV. The transitions between bands are smeared by 0.1 eV, and their lifetimes, which would smooth peaks and dips, are left out.", "A reflectance is a flat surface's at normal incidence, and the colour is that of its mirror reflection in daylight. They and ε are means over polarisations. The film is free-standing and has that mean ε, and the sunlight is AM1.5G. The sphere is far smaller than the wavelength, and a value for a range is a mean over photon energy.", "The lowest plasmon is taken as the first energy at which ε₁ rises through zero with an ε₂ under 2, or under 5 if that zero is sharp. The strongest peak of energy loss can lie far higher. Over 8 eV ε₁ often grazes zero, so the plasmon can be many eV wide, and another zero could have counted. Its energy hasn't been tested against measurement."], "structure": {"cell": {"a": 4.732, "b": 6.201, "c": 7.32, "beta": 104.92}, "sites": [["Hf", "2i", 0, 0.2502, 0], ["Hf", "4o", 0.3587, 0.2499, 0.6626], ["Ru", "1d", 0.5, 0, 0], ["Ir", "1e", 0.5, 0.5, 0], ["Ir", "2m", 0.1183, 0, 0.317], ["Ir", "2n", 0.1148, 0.5, 0.3179]], "relaxed_in": "r²SCAN", "starting_structure": "a calculated one from the Alexandria database"}, "values": {"unscreened_plasma_energy_of_free_electrons_eV": 3.91, "least_unscreened_plasma_energy_over_polarisations_eV": 3.24, "polarisation_of_plasmon_and_onset": "in the direction in which the crystal conducts best", "lowest_plasmon_eV": 15.89, "interband_onset_eV": null, "reflectance_percent": {"450 nm": 44, "550 nm": 50, "633 nm": 54, "650 nm": 54}, "permittivity_at_633_nm": {"ε1": 1.6, "ε2": 21}, "interband_ε2": {"0.5 eV": 57, "0.75 eV": 40, "1 eV": 30, "1.25 eV": 32, "1.5 eV": 26, "2 eV": 21, "3 eV": 14, "5 eV": 14}, "colour_CIELAB": {"L*": 76, "a*": 1, "b*": 6, "C*": 6}, "sunlight_absorbed_by_an_opaque_piece_percent": 44, "daylight_through_a_10_nm_film_percent": 24, "width_of_hyperbolic_range_eV": 0.0, "absorption_of_a_small_sphere_in_water_um2_per_um3": {"400 to 700 nm": 14, "700 to 1350 nm": 4.9}, "mean_interband_ε2_from_800_to_2500_nm": 36}, "ground_state": {"method": "r²SCAN", "program": "dft", "energy_above_hull_meV_per_atom": 73, "magnetic_order": "none"}, "notes_on_the_results": {"notes": ["The free electrons' plasma energy is 3.91 eV (4.6 at 33° from a, 3.7 along b and 3.2 at 48° from c). The plasmon is given for light polarised in the direction in which the crystal conducts best. That polarisation's ε₁ first rises through zero at 1.77 eV, but with an ε₂ of 17 that is too damped to count as a plasmon. The lowest zero that is sharp, or has little loss, is the plasmon at 15.89 eV.", "Up to 8 eV, the mean ε₂ of the transitions between bands has a local peak of 16 at 4.3 eV. For light polarised in the direction in which the crystal conducts best, the ε₂ of the transitions between bands is already over 1 at 0.3 eV, the lowest energy that is looked at, so no onset is given. A clear window, in which it stays under 1 just above the plasmon, is looked for only where the plasmon lies under 5 eV.", "At 633 nm, by axis, ε is −3.0 + 18i at 45° from a, 1.6 + 17i at 30° from c and 6.2 + 29i along b. Depending on the polarisation, the reflectance runs from 49 to 57%, a contrast of 7 points by the unrounded values.", "The absorption of a small sphere of it in water has no strong, clear peak between 0.5 and 5 eV, but rises to 36 μm² per μm³ by 5 eV. The sphere's plasmon needs ε₁ near −3.5 and a small ε₂.", "From 0.57 eV to 2.24 eV, ε₁ is negative for one polarisation and positive for another, and that is the widest of several such stretches. But to count as hyperbolic it has to be larger in size than ε₂ in both, and no such range is 0.05 eV wide. Within that stretch it comes nearest at 1.04 eV, where ε is −22 + 27i at 30° from c and 19 + 37i at 45° from a."]}, "run_times": {"this_property": ["r²SCAN single point with independent-particle optics (12 atoms, 270 k-points, 135-point k-mesh for the optics, 252 bands, k·p interpolation between the k-points): 1.9 min on 16 vCPUs (Intel Xeon)."]}}